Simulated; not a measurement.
{"property": "adsorption energy", "adsorbate": "SiH3(NSi2H6)", "adsorbate_name": "trisilylamine", "adsorbate_formula": "H9NSi3", "surface": "a free monolayer of WSe₂", "series": ["Adsorption of the monoaminosilanes on a free monolayer of WSe₂, changing the amino group", "Adsorption of SiH3(NSi2H6) on layered materials, changing the material"], "definition": "The energy of the slab with one adsorbate, less those of the relaxed clean slab and the free adsorbate, so that a negative one means binding. It has no zero-point, thermal or spin–orbit term.", "method": "Plane-wave PAW DFT, with a dipole correction and Gaussian smearing of 0.01 eV, extrapolated to none. r²SCAN+rVV10 relaxed the slabs at a cutoff of 570 eV with a shifted 2×2 mesh. rev-vdW-DF2, RPBE-D3, HSE06-D3 and ωB97M-V are self-consistent single points on those structures, at 510 eV (570 for ωB97M-V). D3 is the dftd3 library's, with zero damping for RPBE and Becke–Johnson damping for HSE06. The free adsorbate is in a box, at Γ, relaxed from a conformer that the learned potential OrbMol chose. The DFT code's cutoffs are the middle of a smooth edge, and its single points have its search for lower electronic states. The slab's runs have no spin, and that with the adsorbate was tested for a magnetic state.", "slab": "The sheet has the bulk crystal's lattice, and one atom is held so that it can't drift. Its cell has 32 Se and 16 W, and one adsorbate on one side, which is 0.66 per nm².", "search": "The learned potential PET-MAD with D3 and another learned potential proposed poses from 240 starts and 48 further moves. DFT took a few steps in 10 trials, and went on to relax 4. The search was for the whole molecule, and didn't look for its reactions, whose products may lie much lower. Starts were put in contact, so a barrier may lie between the gas and a structure here.", "known_errors": "Against 9 measured energies of hydrocarbons, N₂ and CO on graphite or graphene, r²SCAN+rVV10 passed our check. It missed them by 0.01 eV on average (3% of their mean), and changes between like cases by 0.02 eV (7%). The other methods' errors in the energies were 6% in rev-vdW-DF2 and 6% in RPBE-D3. None of those adsorbates had Si, so this case counts as unchecked. In 76 adsorptions of molecules on silicon and, less often, its oxide and nitride, mostly weak ones, the mean differences from our values corrected to CCSD(T) were 8% (0.05 eV) for r²SCAN+rVV10, 10% for rev-vdW-DF2, 12% for ωB97M-V, 15% for RPBE-D3 and 17% for HSE06-D3. In 70 random cases, two searches that were at least as thorough as this one differed by over 0.05 eV in five (by up to 1.2 eV, or about 50%), and in a sixth only one of them found a minimum with the molecule whole. So a lower structure is missed in a few per cent or more. In 25 cases, 1.3 to 2 times the area moved the energy by 0.02 eV on average (1%), and 0.19 at most. In 27 cases on nine crystalline faces, a slab half as thick again moved it by 0.01 eV on average (1%) and 0.08 at most, but on rutile TiO₂(110) the thickness moved it by up to 0.3 eV (12%).", "adsorption_energy_eV": {"r²SCAN+rVV10": -0.45, "rev-vdW-DF2": -0.45, "RPBE-D3": -0.62, "HSE06-D3": -0.86, "ωB97M-V": -0.6}, "agreement": "The 5 functionals agree on the sign. They span 0.41 eV, or 91% of r²SCAN+rVV10's value.", "in_r²SCAN+rVV10": {"geometry": {"about": "A bond here is a distance within 0.4 Å of the sum of two covalent radii, or 0.3 Å with H.", "binding": "No atom of it is within bonding distance of the surface, and it has no ordinary hydrogen bond.", "pair_that_comes_nearest_to_a_bond_ang": {"adsorbate Si to surface Se": 4.01}, "height_of_its_lowest_N_over_the_outermost_Se_ang": 3.41, "largest_move_in_the_slab_but_for_H_ang": {"W": 0.01}, "shortest_distance_to_its_periodic_images_ang": 8.04}, "parts_of_the_energy_eV": {"straining_the_slab": 0.0, "straining_the_adsorbate": 0.05, "joining_the_two_in_those_shapes": -0.5}, "rVV10's_term_within_the_whole_eV": -0.37, "bader_charges_e": {"net_on_the_adsorbate's_atoms": -0.01}, "dipole_of_the_free_adsorbate_debye": 0.01, "shift_of_the_vacuum_level_on_adsorption_eV": -0.01, "structure": {"about": "In Å, from the slab's nearest atom, with z along the outward normal.", "cell_ang": [[13.2, 0.0, 0.0], [-6.6, 11.431, 0.0], [0.0, 0.0, 24.0]], "adsorbate": ["Si -3.15 1.81 3.58", "H -3.50 2.06 5.00", "H -4.23 1.01 2.96", "H -3.03 3.13 2.90", "Si -0.14 1.82 3.57", "N -1.64 0.95 3.42", "Si -1.63 -0.78 3.57", "H -0.30 3.17 2.96", "H 0.25 2.01 5.00", "H 0.94 1.07 2.89", "H -2.83 -1.34 2.90", "H -0.39 -1.32 2.96", "H -1.67 -1.21 5.00"], "nearest_atoms_of_the_slab": ["Se 0.00 0.00 0.00", "Se -3.29 0.00 0.00", "Se -1.65 2.85 0.00", "Se 1.65 2.86 0.01", "Se -1.65 -2.86 0.01", "Se -4.95 2.86 0.01", "Se 3.30 0.00 0.01", "Se -3.30 5.71 0.01", "Se -4.94 -2.86 0.01", "Se 1.65 -2.86 0.01"]}}, "orbital_levels_from_the_vacuum_eV": {"about": "A thin slab's edges differ from a thick crystal's, and may be those of either face. An empty level within 1.2 eV of the vacuum is left out.", "r²SCAN+rVV10": {"clean_slab_over_the_whole_zone": {"highest_filled": -5.35, "lowest_empty": -3.65}, "free_adsorbate": {"highest_filled": -6.68}, "clean_slab_on_the_mesh": {"highest_filled": -5.4, "lowest_empty": -3.58}, "with_the_adsorbate_on_the_mesh": {"highest_filled": -5.39, "lowest_empty": -3.56, "shares_of_those_on_the_adsorbate": [0.0, 0.0]}}, "HSE06": {"clean_slab_over_the_whole_zone": {"highest_filled": -5.48, "lowest_empty": -3.44}, "free_adsorbate": {"highest_filled": -7.3}, "clean_slab_on_the_mesh": {"highest_filled": -5.54, "lowest_empty": -3.36}, "with_the_adsorbate_on_the_mesh": {"highest_filled": -5.54, "lowest_empty": -3.36, "shares_of_those_on_the_adsorbate": [0.0, 0.0]}}}, "runs_below": "They are those on the slab with its adsorbate, and any that ran out of memory. The references' had like inputs, and are left out with their warnings. The first steps were stopped after six on purpose, which the DFT code can call a failure.", "run_times": ["relaxations with a learned potential, and not DFT (61 atoms): 25 s on one shared H100.", "search for poses with the learned potential PET-MAD-S 1.6.0 and D3 (61 atoms): 769 s on 16 vCPUs (AMD EPYC).", "r²SCAN+rVV10 first steps from several poses in the DFT code, 3 runs (61 atoms): 445 to 844 s each on 8 vCPUs (AMD EPYC, Intel Xeon).", "r²SCAN+rVV10 relaxation, 3 runs (61 atoms): 144 to 273 s each on 8 vCPUs (AMD EPYC, Intel Xeon).", "r²SCAN+rVV10 single point, 2 runs (61 atoms): 519 to 546 s each on 16 vCPUs (AMD EPYC, Intel Xeon).", "rev-vdW-DF2 and RPBE single points (61 atoms): 70 s on 8 vCPUs (AMD EPYC).", "run in the DFT code that needed more memory, 2 runs: 1,034 to 2,029 s each on 8 vCPUs (Intel Xeon).", "HSE06 single point (61 atoms): 1,026 s on 16 vCPUs (Intel Xeon).", "ωB97M-V single point (61 atoms): 7,022 s on 16 vCPUs (Intel Xeon)."]}